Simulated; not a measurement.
{"title": "Electromigration barriers: the Si vacancy on ZrSi2(130)", "crystal": {"formula": "ZrSi2", "structure": "C49", "space group": "Cmcm (63)", "r²SCAN conventional cell's edges in Å, and its angles": [3.688, 14.866, 3.666, 90.0, 90.0, 90.0]}, "face": "An ideal cut, bare and relaxed, with no search for a reconstruction or segregation. It has Si outermost. Of this plane's 4 ideal cuts it's the lowest in r²SCAN, at the exact composition. Those cuts are all between whole layers. A face with only part of its top layer wasn't among them, and can be lower.", "method": "Plane-wave PAW DFT, in a periodic slab of 76 atoms, 8.4 Å thick, with its lowest layers held, about 15 Å of vacuum and a dipole correction, at the perfect crystal's lattice at 0 K, with no spin–orbit coupling or zero-point energy. The learned potential PET-MAD proposed the starting structures, and gives none of the values. Structures and vibrations are r²SCAN's, without spin, with 0.25 eV of Gaussian smearing and k-points about 0.21 Å⁻¹ apart. Energies are single points on an interpolated mesh that is twice as fine, extrapolated from 0.15 eV of smearing to none, each with a search for lower electronic and magnetic states at 0.27 Å⁻¹. PBEsol and RPBE take those structures, scaled to their own volumes of the crystal. The smooth cutoff's middle is 360 eV in r²SCAN and 360 eV in the others. The vibrations of form 2 were run separately, in 2 minutes on an H100, and aren't among its listed runs.", "lab_check": "This method missed its lab check. The main method differed from 11 measured barriers of a metal's own adatom, on faces of Al, Cu, Ir, Rh and W, by 22% on average (9 too high), and gave no value for 1 more. Our limit for passing is 20%. Vacancies, formation energies and compounds' faces are unchecked.", "our_tests": "In r²SCAN, on pure metals, larger slabs moved 47 defects' easiest barriers on average by 5% of their mean size (0.29 eV at most, and 8 by over 10%), their formation energies by 10% (0.22 eV, and 22), and 39 activation energies by 4% (0.28 eV, and 7). Denser k-points moved barriers and activation energies by under 1% on average, and δD's prefactor by up to twofold. Compounds' faces weren't tested so. A search can miss a lower form or route. ", "about": "As this defect travels it carries 1 Si atom the other way. A migration barrier is the highest saddle of the lowest route found on which the defect advances without end, over the lowest form that has the same atoms, which needn't lie on that route. How much it carries depends on its number too, so the activation energy adds its formation energy, with atoms taken from or given to the bulk. That is an effective energy at 300 °C, with the chemical potentials that the bulk's single defects set at the exact composition. δD is its number per area in equilibrium, with its vibrations' entropy, times its diffusion coefficient and an atom's volume, on a terrace with no steps or thermal expansion. Neither δD nor the activation energy is given where it forms for under 0.15 eV in this slab, since a face with so cheap a defect wouldn't stay as it was cut. Rates are from classical harmonic transition-state theory, with the forms in equilibrium with each other, and are poor for barriers under about 0.15 eV. All methods use r²SCAN's vibrations of all the free atoms, in which any mode under 1.0 THz counts as that, but for a saddle's unstable one. Diffusion is that of a walk on the listed hops. A hop with no prefactor of its own takes that of r²SCAN's limiting one, and a form with no vibrations of its own takes the entropy of r²SCAN's lowest. The walk's count of parallel paths can be threefold off. The temperatures stand for a working chip, an accelerated test and the hottest step in making its wiring, at zero pressure. The current's force isn't calculated here. Lengths are in Å, volumes in Å³, charges in e and moments in μB. Bader charges are rough, and are left out where the program found their basins unstable.", "search": {"about": "The potential tried hops of near atoms of either element into an empty site, and of two in a chain where one alone fell back. The defect had to stay within about 5 Å across, with at most three further misplaced atoms or empty sites, and no deeper than 1.6 Å. That width left out its displaced neighbours. A second search, from another seed, went on from the first. It sought no saddle over 7 eV. r²SCAN screened the likely hops by single points, and refined the lowest routes by climbing-image elastic bands.", "on the potential": {"forms": 28, "elastic bands": 175}, "in r²SCAN": {"single points": 32, "relaxations": 9, "elastic bands": 9}}, "supercell": [[7.3328, -9.2654, 0.0], [7.3328, 9.2654, 0.0], [0.0, 0.0, 24.0]], "top layers of the clean face, in r²SCAN": {"Si": {"mean Bader charge": -0.47}, "Zr": {"mean Bader charge": 1.44}}, "forms, with energies over each method's lowest": [{"form": 1, "energy, eV": {"r²SCAN": 0.0, "PBEsol": 0.0, "RPBE": 0.0}, "in r²SCAN": {"parts": [{"part": "Si vacancy", "site's depth under the top": 0.0, "neighbours": {"Si": "2 at 2.29, 1 at 2.50", "Zr": "2 at 2.91"}, "neighbours in the perfect cell": {"Si": "2 at 2.38, 1 at 2.59", "Zr": "2 at 2.86"}, "neighbours' mean Bader charges": {"Si": -0.55, "Zr": 1.42}}], "structure": {"elements, in order": "Si24Zr12Si27Zr12", "positions": [[8.2494, -1.4192, 6.5], [8.2494, -4.888, 6.7831], [2.7498, 3.1448, 7.7004], [10.0826, -0.324, 7.9835], [0.9166, 0.7825, 9.4584], [8.2494, -2.6863, 9.7415], [11.9158, -1.4192, 6.5], [4.583, 4.3774, 6.7831], [6.4162, 3.1448, 7.7004], [13.749, -0.324, 7.9835], [4.583, 0.7825, 9.4584], [11.9158, -2.6863, 9.7415], [8.2494, 7.8462, 6.5], [8.2494, 4.3774, 6.7831], [10.0826, 3.1448, 7.7004], [2.7498, -0.324, 7.9835], [8.2494, 0.7825, 9.4584], [8.2494, 6.5791, 9.7415], [4.583, -1.4192, 6.5], [4.583, -4.888, 6.7831], [6.4162, -6.1206, 7.7004], [6.4162, -0.324, 7.9835], [11.9158, 0.7825, 9.4584], [4.583, -2.6863, 9.7415], [8.2494, -7.8682, 6.7025], [10.0826, -3.1404, 7.781], [8.2494, -5.6665, 9.6609], [4.583, 1.3972, 6.7025], [6.4162, 6.125, 7.781], [4.583, 3.5989, 9.6609], [8.2494, 1.3972, 6.7025], [2.7498, -3.1404, 7.781], [8.2494, 3.5989, 9.6609], [11.9158, 1.3972, 6.7025], [6.4162, -3.1404, 7.781], [4.583, -5.6665, 9.6609], [10.0836, -3.9104, 10.6564], [2.7472, 1.8433, 10.9258], [8.2493, -6.3647, 12.4092], [8.2494, -0.5771, 12.8345], [10.087, -1.6285, 13.8554], [9.9603, -5.2242, 13.7724], [6.4162, 5.3631, 10.6537], [6.4164, 1.8361, 10.9419], [4.5715, 2.9448, 12.3124], [11.905, -0.5816, 12.8081], [6.4073, 7.6498, 13.853], [6.4143, 4.0481, 13.7746], [4.4935, 3.0809, 14.8382], [10.0825, 5.3632, 10.6537], [10.0823, 1.836, 10.9419], [8.2495, 2.9224, 12.3143], [0.9166, -0.5619, 12.8549], [2.7588, -1.6155, 13.8529], [10.0847, 4.0482, 13.7746], [8.2495, 3.0289, 14.8945], [6.4151, -3.9105, 10.6564], [6.4189, -7.4221, 10.9258], [11.9273, 2.9449, 12.3126], [4.5938, -0.5814, 12.8081], [6.4118, -1.6284, 13.8554], [6.5377, -5.2242, 13.7721], [12.0051, 3.0804, 14.8387], [10.0823, -0.9571, 10.7866], [8.2493, -3.4436, 12.6082], [2.8054, 1.2467, 13.583], [13.7515, -0.9541, 10.7962], [11.9176, -3.4678, 12.628], [6.4059, 1.268, 13.6229], [2.7473, -0.954, 10.7963], [8.2494, 5.8086, 12.6351], [10.093, 1.2679, 13.6229], [6.4165, -0.9571, 10.7867], [4.5811, -3.4676, 12.6279], [6.3605, -8.0188, 13.583]]}}}, {"form": 2, "energy, eV": {"r²SCAN": 0.08, "PBEsol": 0.25}, "in r²SCAN": {"parts": [{"part": "Si vacancy", "site's depth under the top": 1.1}], "other atoms far off any site, with that distance": [["Si", 0.62], ["Si", 0.62]], "its vibrations' entropy over form 1's, in k": 0.1, "its share of these defects at 300 °C": 0.18}}, {"form": 3, "energy, eV": {"r²SCAN": 0.91, "PBEsol": 1.03, "RPBE": 0.87}, "in r²SCAN": {"parts": [{"part": "Si vacancy", "site's depth under the top": 0.0}, {"part": "Si vacancy", "site's depth under the top": 1.0}, {"part": "Si adatom", "height over the top": 0.17, "straight beneath": "Si, 2.4 down", "neighbours": {"Si": "1 at 2.38, 1 at 2.40", "Zr": "1 at 2.81, 1 at 2.89"}}], "the parts' distances from each other": [5.11, 3.45, 2.6]}}, {"form": 4, "energy, eV": {"r²SCAN": 1.04, "PBEsol": 1.06, "RPBE": 0.96}, "in r²SCAN": {"parts": [{"part": "Si vacancy", "site's depth under the top": 1.0}]}}, {"form": 5, "energy, eV": {"r²SCAN": 1.12, "PBEsol": 1.3, "RPBE": 1.1}, "in r²SCAN": {"parts": [{"part": "Si vacancy", "site's depth under the top": 1.0}], "other atoms far off any site, with that distance": [["Si", 1.8], ["Si", 0.85], ["Si", 0.85]]}}], "hops, with energies likewise": [{"hop": 1, "from form": 1, "to form": 2, "moves": ["Si goes 1.76 Å, from Si's site to Si's site"], "saddle, eV": {"r²SCAN": 0.17, "PBEsol": 0.24, "RPBE": 0.19}, "r²SCAN Vineyard prefactor from form 1, THz": 3.3}, {"hop": 2, "from form": 4, "to form": 5, "moves": ["Si goes 1.68 Å, from Si's site to off the sites"], "saddle, eV": {"r²SCAN": 1.24, "PBEsol": 1.42, "RPBE": 1.21}}, {"hop": 3, "from form": 1, "to form": 3, "moves": ["Si goes 2.61 Å, from Si's site to off the sites"], "saddle, eV": {"r²SCAN": 1.34, "PBEsol": 1.32, "RPBE": 1.24}}, {"hop": 4, "from form": 2, "to form": 5, "moves": ["Si goes 2.12 Å, from Si's site to off the sites"], "saddle, eV": {"r²SCAN": 1.55, "PBEsol": 1.56, "RPBE": 1.45}}, {"hop": 5, "from form": 4, "to form": 3, "moves": ["Si goes 3.47 Å, from Si's site to off the sites"], "saddle, eV": {"r²SCAN": 2.13, "PBEsol": 2.07, "RPBE": 1.93}, "r²SCAN Vineyard prefactor from form 1, THz": 63.0}], "directions": {"along [001]": {"the hops in one period of r²SCAN's route, each in some orientation and sense": [1, 1], "limiting hop": {"r²SCAN": 1, "PBEsol": 1, "RPBE": 1}, "migration barrier, eV": {"r²SCAN": 0.17, "PBEsol": 0.24, "RPBE": 0.19, "spread": "0.07 eV, or 33% of their mean size"}, "rates": {"r²SCAN unstable mode, i THz": 2.4, "r²SCAN Vineyard prefactor from form 1, in the fixed cell, THz": 3.3, "log10 of the passages over one such saddle each way, per second, over the number of defects in the lowest form": {"100 °C": {"r²SCAN": 10.2, "PBEsol": 9.3, "RPBE": 9.9, "spread": 0.9}, "300 °C": {"r²SCAN": 11.0, "PBEsol": 10.4, "RPBE": 10.8, "spread": 0.6}, "400 °C": {"r²SCAN": 11.2, "PBEsol": 10.7, "RPBE": 11.1, "spread": 0.5}}}, "log10 of the defect's own diffusion coefficient at 300 °C, in cm²/s": {"r²SCAN": -4.3, "PBEsol": -4.8, "RPBE": -4.4}, "limiting saddle, in r²SCAN": {"moving atoms": [{"element": "Si", "off the straight line": 0.18, "neighbours": {"Si": "1 at 2.38, 1 at 2.59, 1 at 2.64", "Zr": "1 at 2.76, 1 at 2.81"}, "Bader charge": -0.4}], "structure": {"elements, in order": "Si24Zr12Si27Zr12", "positions": [[8.2494, -1.4192, 6.5], [8.2494, -4.888, 6.7831], [2.7498, 3.1448, 7.7004], [10.0826, -0.324, 7.9835], [0.9166, 0.7825, 9.4584], [8.2494, -2.6863, 9.7415], [11.9158, -1.4192, 6.5], [4.583, 4.3774, 6.7831], [6.4162, 3.1448, 7.7004], [13.749, -0.324, 7.9835], [4.583, 0.7825, 9.4584], [11.9158, -2.6863, 9.7415], [8.2494, 7.8462, 6.5], [8.2494, 4.3774, 6.7831], [10.0826, 3.1448, 7.7004], [2.7498, -0.324, 7.9835], [8.2494, 0.7825, 9.4584], [8.2494, 6.5791, 9.7415], [4.583, -1.4192, 6.5], [4.583, -4.888, 6.7831], [6.4162, -6.1206, 7.7004], [6.4162, -0.324, 7.9835], [11.9158, 0.7825, 9.4584], [4.583, -2.6863, 9.7415], [8.2494, -7.8682, 6.7025], [10.0826, -3.1404, 7.781], [8.2494, -5.6665, 9.6609], [4.583, 1.3972, 6.7025], [6.4162, 6.125, 7.781], [4.583, 3.5989, 9.6609], [8.2494, 1.3972, 6.7025], [2.7498, -3.1404, 7.781], [8.2494, 3.5989, 9.6609], [11.9158, 1.3972, 6.7025], [6.4162, -3.1404, 7.781], [4.583, -5.6665, 9.6609], [10.0827, -3.9215, 10.7132], [2.7464, 1.8566, 10.9457], [8.242, -6.3772, 12.2899], [8.2536, -0.5759, 12.8466], [10.0853, -1.6733, 13.8371], [9.0567, -5.4513, 14.323], [6.4134, 5.3635, 10.6586], [6.4255, 1.8362, 10.9529], [4.5991, 2.8889, 12.2364], [11.9097, -0.5975, 12.8273], [6.4242, 7.6353, 13.8482], [6.473, 4.0532, 13.7838], [4.3222, 3.3956, 14.5302], [10.0872, 5.3648, 10.6537], [10.0828, 1.8308, 10.944], [8.262, 2.9203, 12.3305], [0.9193, -0.5411, 12.8493], [2.7582, -1.5944, 13.8509], [10.0811, 4.0429, 13.7901], [8.2642, 3.0084, 14.9376], [6.4136, -3.9088, 10.6485], [6.4058, -7.4266, 10.9301], [11.9171, 2.9222, 12.3163], [4.5859, -0.5495, 12.8223], [6.404, -1.6102, 13.8579], [6.5307, -5.2523, 13.7835], [11.9875, 3.0767, 14.857], [10.0799, -0.9596, 10.7937], [8.2067, -3.4442, 12.6223], [2.7727, 1.3029, 13.6153], [13.7507, -0.954, 10.7991], [11.9435, -3.4906, 12.661], [6.412, 1.2868, 13.6398], [2.748, -0.9497, 10.7988], [8.2621, 5.8182, 12.6292], [10.0969, 1.2576, 13.6331], [6.4176, -0.9578, 10.7953], [4.5933, -3.4698, 12.6469], [6.3815, -8.0109, 13.6039]]}}}, "across [001]": {"the hops in one period of r²SCAN's route, each in some orientation and sense": [5, 3, 1, 4, 2], "limiting hop": {"r²SCAN": 5, "PBEsol": 5, "RPBE": 5}, "migration barrier, eV": {"r²SCAN": 2.13, "PBEsol": 2.07, "RPBE": 1.93, "spread": "0.20 eV, or 10% of their mean size"}, "rates": {"r²SCAN unstable mode, i THz": 4.0, "r²SCAN Vineyard prefactor from form 1, in the fixed cell, THz": 63.0, "log10 of the passages over one such saddle each way, per second, over the number of defects in the lowest form": {"100 °C": {"r²SCAN": -15.0, "PBEsol": -14.2, "RPBE": -12.3, "spread": 2.7}, "300 °C": {"r²SCAN": -4.9, "PBEsol": -4.4, "RPBE": -3.2, "spread": 1.7}, "400 °C": {"r²SCAN": -2.2, "PBEsol": -1.7, "RPBE": -0.7, "spread": 1.5}}}, "log10 of the defect's own diffusion coefficient at 300 °C, in cm²/s": {"r²SCAN": -18.8, "PBEsol": -18.2, "RPBE": -17.0}, "limiting saddle, in r²SCAN": {"moving atoms": [{"element": "Si", "off the straight line": 0.25, "neighbours": {"Zr": "2 at 2.57", "Si": "1 at 3.11, 1 at 3.19, 2 at 3.25"}, "Bader charge": -0.45}], "structure": {"elements, in order": "Si24Zr12Si27Zr12", "positions": [[8.2494, -1.4192, 6.5], [8.2494, -4.888, 6.7831], [2.7498, 3.1448, 7.7004], [10.0826, -0.324, 7.9835], [0.9166, 0.7825, 9.4584], [8.2494, -2.6863, 9.7415], [11.9158, -1.4192, 6.5], [4.583, 4.3774, 6.7831], [6.4162, 3.1448, 7.7004], [13.749, -0.324, 7.9835], [4.583, 0.7825, 9.4584], [11.9158, -2.6863, 9.7415], [8.2494, 7.8462, 6.5], [8.2494, 4.3774, 6.7831], [10.0826, 3.1448, 7.7004], [2.7498, -0.324, 7.9835], [8.2494, 0.7825, 9.4584], [8.2494, 6.5791, 9.7415], [4.583, -1.4192, 6.5], [4.583, -4.888, 6.7831], [6.4162, -6.1206, 7.7004], [6.4162, -0.324, 7.9835], [11.9158, 0.7825, 9.4584], [4.583, -2.6863, 9.7415], [8.2494, -7.8682, 6.7025], [10.0826, -3.1404, 7.781], [8.2494, -5.6665, 9.6609], [4.583, 1.3972, 6.7025], [6.4162, 6.125, 7.781], [4.583, 3.5989, 9.6609], [8.2494, 1.3972, 6.7025], [2.7498, -3.1404, 7.781], [8.2494, 3.5989, 9.6609], [11.9158, 1.3972, 6.7025], [6.4162, -3.1404, 7.781], [4.583, -5.6665, 9.6609], [10.0736, -3.9166, 10.6488], [2.7404, 1.8373, 10.919], [8.2433, -6.4031, 12.3722], [8.2438, -0.5836, 12.8439], [10.0962, -1.6654, 13.7985], [9.9109, -5.2672, 13.8042], [6.4157, 5.373, 10.6833], [6.4139, 1.8373, 10.9539], [4.5893, 2.9585, 12.2985], [11.9353, -0.6847, 12.8509], [8.2414, 10.8673, 15.216], [6.4288, 4.1563, 13.807], [4.5238, 3.1111, 14.7971], [10.0895, 5.3553, 10.64], [10.0818, 1.8331, 10.9417], [8.248, 2.9262, 12.3073], [0.8392, -0.6814, 12.984], [2.7515, -1.64, 13.8041], [10.0738, 4.044, 13.7391], [8.2497, 3.0402, 14.8691], [6.4173, -3.9113, 10.6591], [6.4294, -7.4283, 10.9033], [11.9205, 2.9636, 12.2953], [4.6322, -0.6048, 12.8265], [6.4303, -1.6453, 13.8726], [6.5505, -5.2791, 13.7934], [11.9415, 3.0916, 14.8297], [10.0811, -0.9592, 10.7951], [8.2449, -3.477, 12.631], [2.8509, 1.218, 13.5905], [13.7544, -0.9697, 10.8504], [11.8537, -3.5033, 12.6], [6.4228, 1.2789, 13.6325], [2.7403, -0.9518, 10.8138], [8.3108, 5.7903, 12.5974], [10.1126, 1.2384, 13.6119], [6.4195, -0.9583, 10.7873], [4.5832, -3.472, 12.633], [6.2835, -7.997, 13.5862]]}}}}, "for reference, copper's vacancy on (111), calculated alike": {"migration barrier, eV": {"r²SCAN": 0.74, "PBEsol": 0.75, "RPBE": 0.63}, "activation energy, with its formation, eV": {"r²SCAN": 1.61, "PBEsol": 1.68, "RPBE": 1.35}}, "doubts": ["In r²SCAN the Si vacancy on (130) forms for under 0.15 eV, so in equilibrium this face wouldn't stay as it was cut.", "Some of these results are doubtful; see the notes after them."], "notes_on_the_results": {"doubts": ["In r²SCAN the Si adatom on (130) forms for under 0.15 eV, so in equilibrium this face wouldn't stay as it was cut."]}, "run_times": ["r²SCAN relaxation of the crystal, and its stresses in each functional, in the DFT code (6 atoms): 92 s on 16 vCPUs (AMD EPYC).", "r²SCAN relaxation of the clean face in the DFT code (19 atoms): 84 s on 16 vCPUs (Intel Xeon).", "r²SCAN relaxation (76 atoms): 28 s on 16 vCPUs (AMD EPYC).", "r²SCAN single point, with a search for lower electronic states, in the DFT code, 11 runs (75 to 76 atoms): 16 to 32 s each on one H100.", "PBEsol single point, with a search for lower electronic states, in the DFT code (76 atoms): 142 s on 16 vCPUs (AMD EPYC).", "RPBE single point, with a search for lower electronic states, in the DFT code (76 atoms): 216 s on 16 vCPUs (Intel Xeon).", "r²SCAN vibrations in the DFT code (76 atoms): 1,164 s on 16 vCPUs (AMD EPYC).", "search for forms and paths on a learned potential (75 atoms): 2,734 s on 16 vCPUs (AMD EPYC).", "r²SCAN single points on proposed structures in the DFT code, 7 runs (75 atoms): 13 to 19 s each on one H100.", "r²SCAN relaxation, 9 runs (75 atoms): 9 to 20 s each on one H100.", "r²SCAN climbing-image elastic band in the DFT code, 9 runs (75 atoms): 19 to 45 s each on one H100.", "PBEsol single point, with a search for lower electronic states, in the DFT code, 10 runs (75 atoms): 13 to 28 s each on one H100.", "RPBE single point, with a search for lower electronic states, in the DFT code, 10 runs (75 atoms): 13 to 24 s each on one H100.", "r²SCAN vibrations, for some of the atoms, in the DFT code, 8 runs (75 atoms): 62 to 106 s each on one H100.", "search for forms and paths on a learned potential (75 atoms): 2,082 s on 32 vCPUs (AMD EPYC)."]}